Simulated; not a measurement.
{"formula": "BiScS2", "space_group": "R-3m", "property": "surface energy and work function", "of": {"face": "(0 1 -1 2)", "termination": "S, with BiSc at 0.68 Å beneath it as cut"}, "method": {"name": "r²SCAN on a slab", "program": "dft", "known_error": "In our r²SCAN tests, work functions were 0.2 eV too low on average and up to 0.7 (37 faces of 16 crystals), and five elements' mean surface energies within 21% of measurement; compounds' are untested."}, "notes": ["The surface stress is rough: in our test on one face of a metal, it went from 0.8 to 1.9 N/m with the mesh and the thickness.", "The cut breaks 6.3 Sc–S (2.56 Å) and 6.3 Sc–Sc (3.68 Å) bonds per nm², for the two new faces together.", "The slab is bare and stoichiometric. A learned potential (PET-OMat) chose its cut and starting positions, from which r²SCAN relaxed it. A reconstruction may have been missed, and no other thickness was tried.", "The values leave out spin–orbit coupling."], "caution": "Some of these results are doubtful; see the notes after them.", "values": {"surface_energy_J_per_m2": 0.4, "work_function_eV": 4.48, "tensile_surface_stress_averaged_over_directions_N_per_m": -0.4, "outer_atoms_move_out_from_slab_middle_A": {"S": 0.07}}, "structure": {"cell": {"a": 3.682, "c": 25.255}, "sites": [["Bi", "3a", 0, 0, 0], ["Sc", "3b", 0, 0, 0.5], ["S", "6c", 0, 0, 0.1101]], "relaxed_in": "r²SCAN", "starting_structure": "a calculated one from the Alexandria database", "slab": {"atoms": 20, "thickness_A": 15.5, "surface_cell": {"a": 3.68, "b": 8.68, "gamma": 90.0}}}, "ground_state": {"method": "r²SCAN", "program": "dft", "energy_above_hull_meV_per_atom": 50, "magnetic_order": "none"}, "notes_on_the_results": {"notes": ["The atoms of so soft a crystal can stay where the learned potential left them, with forces under the limit, so the outer atoms' moves are unsure.", "The final run, on a finer mesh than the relaxation's, leaves forces of up to 0.16 eV/Å, so the moves are rough."]}, "run_times": {"this_property": ["The learned potential PET-OMat, first guess at the structure, which DFT may not use (4 atoms): 9 s on 4 vCPUs (AMD EPYC).", "The learned potential PET-OMat, screening and relaxations of candidate slabs, 3 runs (at most 112 atoms): from 40 s (1 face) to 4.2 min (12 faces) on 16 vCPUs (AMD EPYC), summing to 6.5 min.", "r²SCAN relaxation in a fixed cell, 2 runs (cell with vacuum): 23 s (20 atoms, 50 k-points, 5 steps) and 77 s (40 atoms, 25 k-points, 6 steps) on 16 vCPUs (AMD EPYC).", "r²SCAN relaxation in a fixed cell (8 atoms, 100 k-points, cell with vacuum, 4 steps): 17 s on 4 vCPUs (AMD EPYC).", "r²SCAN single point, 3 runs: from 24 s (20 atoms, 105 k-points, cell with vacuum) to 84 s (40 atoms, 56 k-points, cell with vacuum) on 16 vCPUs (AMD EPYC), summing to 2.3 min.", "r²SCAN single point, 3 runs: from 16 s (8 atoms, 225 k-points, cell with vacuum) to 52 s (4 atoms, 2,205 k-points) on 4 vCPUs (AMD EPYC), summing to 94 s.", "Together these used 2.9 vCPU-hours.", "These runs were for 3 cuts of its faces together."]}}